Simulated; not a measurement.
{"formula": "ScInTeO6", "space_group": "P-31c", "property": "band gap under pressure", "method": {"name": "r²SCAN, from cells of slightly less and more volume with the shape and atoms relaxed, at 0 K", "program": "dft", "known_error": "In our tests of r²SCAN on nine mostly stiff crystals without moments, the gap's dE/d ln V was on average 1.0 eV from the measured one and its dE/dP 7 meV per GPa, though a soft crystal's error per GPa can be many times that."}, "notes": ["The slopes leave out spin–orbit coupling, which can change them.", "The remaining notes are on the crystal's structure and ground state.", "The gap in r²SCAN is typically 20 to 30% too narrow, by our tests."], "structure": {"cell": {"a": 5.261, "c": 9.054}, "sites": [["Sc", "2c", "1/3", "2/3", 0.25], ["In", "2b", 0, 0, 0], ["Te", "2d", "2/3", "1/3", 0.25], ["O", "12i", 0.0244, 0.363, 0.633]], "relaxed_in": "r²SCAN", "starting_structure": "a calculated one from the Alexandria database"}, "values": {"gap_slope_with_pressure_meV_per_GPa": 51.5, "gap_slope_with_log_volume_eV": -8.1, "least_direct_gap_slope_with_log_volume_eV": -8.27, "hydrostatic_bulk_modulus_GPa": 157}, "ground_state": {"method": "r²SCAN", "program": "dft", "energy_above_hull_meV_per_atom": 72, "band_gap_eV": 2.65, "band_gap_with_spin_orbit_eV": 2.66, "magnetic_order": "none"}, "notes_on_the_results": {"notes": ["With 2% less and more volume (steps of 0.02 in ln V), and the shape and atoms relaxed, the pressure changes by +3.29 and −3.00 GPa, which is a bulk modulus of 157 GPa. Each 1% of volume changes a by 0.22% and c by 0.56%.", "The r²SCAN gap changes by +163 meV when squeezed and by −161 meV when stretched, so dE/d ln V is −8.10 eV and dE/dP is 51.5 meV per GPa.", "The least direct gap changes by +166 meV when squeezed and by −164 meV when stretched, so its dE/d ln V is −8.27 eV and its dE/dP is 52.6 meV per GPa."]}, "run_times": {"this_property": ["r²SCAN relaxation in a fixed cell, 5 runs (18 atoms, 196 k-points): from 6 s (1 step) to 13 s (4 steps) on 16 vCPUs, summing to 46 s.", "r²SCAN single point with band energies, 3 runs (18 atoms, 48 k-points, bands at 26 k-points): 9 to 11 s each on 4 vCPUs (AMD EPYC), summing to 30 s.", "Together these used 14 vCPU-minutes."]}}